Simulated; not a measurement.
{"series": "The resistance of the (21-31) twin boundary in hcp conductors", "what_changes": "the conductor, and with it any crystal structure and the boundary's lowest form, such as which element lies on its plane", "about": "These values are gathered from the members' own records, and the series may have further members that aren't given here. A pair of members is compared in the methods that have both. The methods disagree on it if two put it in opposite orders, each by more than any stated margin, and it's otherwise too close to tell if one is within that margin. Signs are counted likewise. A percentage is null where the mean size is within the margin. Agreement between methods doesn't show that they're right.", "quantities": [{"quantity": "the specific resistance at 300 K, in fΩ m²", "methods_and_checks": [{"for": ["Co (hcp)"], "about": "The resistance leaves out the perfect crystals' ballistic one. In a magnet each spin's resistance is found alone, and the two are combined in parallel. This method missed its lab check. As a share of what measured polycrystals show for each boundary crossed, which is itself uncertain by up to twofold, the median resistance of clean coincidence boundaries was about 90% in Al, 20% in Cu and 20% in Ni. Against less certain measurements it was about 50% in Au and 80% in Mo. Aluminium's coherent twin resisted 9 times as much as in its one measurement, in each of two programs. Earlier studies by this method missed too, as real boundaries in bulk metals resisted more than the calculated ones."}, {"for": ["Hf (hcp)", "Os (hcp)", "Re (hcp)"], "about": "Landauer transmission from plane-wave DFT, in r²SCAN, PBEsol, LAK (the meta-GGA of Lebeda, Aschebrock and Kümmel) and PBEsol+SOC (with spin–orbit coupling), across one flat, ordered boundary that r²SCAN relaxed from potentials' proposals. The resistance leaves out the perfect crystals' ballistic one. This method missed its lab check. As a share of what measured polycrystals show for each boundary crossed, which is itself uncertain by up to twofold, the median resistance of clean coincidence boundaries was about 90% in Al, 20% in Cu and 20% in Ni. Against less certain measurements it was about 50% in Au and 80% in Mo. Aluminium's coherent twin resisted 9 times as much as in its one measurement, in each of two programs. Earlier studies by this method missed too, as real boundaries in bulk metals resisted more than the calculated ones."}, {"for": ["Ru (hcp)", "Zr (hcp)"], "about": "Landauer transmission from plane-wave DFT, in r²SCAN, PBEsol and LAK (the meta-GGA of Lebeda, Aschebrock and Kümmel), across one flat, ordered boundary that r²SCAN relaxed from potentials' proposals. The resistance leaves out the perfect crystals' ballistic one. This method missed its lab check. As a share of what measured polycrystals show for each boundary crossed, which is itself uncertain by up to twofold, the median resistance of clean coincidence boundaries was about 90% in Al, 20% in Cu and 20% in Ni. Against less certain measurements it was about 50% in Au and 80% in Mo. Aluminium's coherent twin resisted 9 times as much as in its one measurement, in each of two programs. Earlier studies by this method missed too, as real boundaries in bulk metals resisted more than the calculated ones."}, {"for": ["Ti (hcp)"], "about": "Landauer transmission from plane-wave DFT, in r²SCAN, PBEsol and LDA, across one flat, ordered boundary that r²SCAN relaxed from potentials' proposals. The resistance leaves out the perfect crystals' ballistic one. This method missed its lab check. As a share of what measured polycrystals show for each boundary crossed, which is itself uncertain by up to twofold, the median resistance of clean coincidence boundaries was about 90% in Al, 20% in Cu and 20% in Ni. Against less certain measurements it was about 50% in Au and 80% in Mo. Aluminium's coherent twin resisted 9 times as much as in its one measurement, in each of two programs. Earlier studies by this method missed too, as real boundaries in bulk metals resisted more than the calculated ones."}], "members": [{"member": "Co (hcp)"}, {"member": "Hf (hcp)", "note": "The bicrystal in which it was searched was distorted even in its grains' middles, so thicker grains may have another form.", "r²SCAN": 3.1, "PBEsol": 2.85, "LAK": 3.36, "PBEsol+SOC": 2.92}, {"member": "Os (hcp)", "r²SCAN": 1.26, "PBEsol": 1.22, "LAK": 1.4, "PBEsol+SOC": 1.29}, {"member": "Re (hcp)", "r²SCAN": 1.52, "PBEsol": 1.43, "LAK": 1.77, "PBEsol+SOC": 1.79}, {"member": "Ru (hcp)", "r²SCAN": 0.768, "PBEsol": 0.767, "LAK": 0.779}, {"member": "Ti (hcp)", "note": "The bicrystal in which it was searched was distorted even in its grains' middles, so thicker grains may have another form. In PBEsol and LDA: the program warned of lost moment.", "r²SCAN": 3.4, "PBEsol": 2.77, "LDA": 2.68}, {"member": "Zr (hcp)", "note": "The bicrystal in which it was searched was distorted even in its grains' middles, so thicker grains may have another form.", "r²SCAN": 2.92, "PBEsol": 2.87, "LAK": 3.04}]}]}